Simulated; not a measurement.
{"formula": "Tl3CuZn2F9", "space_group": "C2/m", "property": "refractive index and optical absorption", "method": {"name": "r²SCAN by independent particles, moved to HSE06's gap, without excitons, local fields, phonons or spin–orbit coupling", "program": "dft", "known_error": "We have no test on magnets, and in our tests on 54 other crystals with direct gaps over 1.2 eV, it missed the refractive index measured below the gap by 3% on average."}, "notes": ["The onsets share the error of HSE06's gap. In our tests on 44 magnetic insulators of 3d metals, HSE06 missed the measured gap, mostly an edge of absorption, by 0.7 eV on average, and was usually too wide.", "Coordinates of k are in the reciprocal axes of the conventional cell.", "The remaining notes are on the crystal's structure and ground state.", "r²SCAN can choose the wrong magnetic order, or give one to a crystal that really has none."], "caution": "Some of these results are doubtful; see the notes after them.", "values": {"refractive_index_at_long_wavelengths": 1.78, "electronic_permittivity": 3.17, "refractive_index_at_589_nm": 1.81, "refractive_index_at_589_nm_by_polarisation": {"at 43° from a": 1.78, "along b": 1.82, "at 46° from c": 1.83}, "birefringence_at_long_wavelengths": 0.04, "birefringence_at_589_nm": 0.047, "abbe_number": 32, "onset_of_direct_absorption_at_1_per_μm_eV": 3.29, "onset_above_band_gap_eV": 0.13, "onset_of_direct_absorption_at_10_per_μm_eV": 5.12, "direct_absorption_at_589_nm_per_μm": 0, "efficiency_of_an_ideal_solar_cell_0.5_μm_thick_by_direct_absorption_percent": 1.9}, "structure": {"cell": {"a": 10.289, "b": 5.736, "c": 7.165, "beta": 92.87}, "sites": [["Tl", "2a", 0, 0, 0], ["Tl", "4i", 0.3285, 0, 0.6642], ["Cu", "2c", 0, 0, 0.5], ["Zn", "4i", 0.3379, 0, 0.1641], ["F", "2b", 0, 0.5, 0], ["F", "4e", 0.25, 0.25, 0], ["F", "4i", 0.1868, 0, 0.326], ["F", "8j", 0.0738, 0.241, 0.6644]], "relaxed_in": "r²SCAN", "starting_structure": "a calculated one from the Alexandria database"}, "ground_state": {"method": "r²SCAN", "program": "dft", "energy_above_hull_meV_per_atom": 13, "magnetic_order": "ferromagnetic", "kind_of_order_is_decided_in_this_method": false}, "notes_on_the_results": {"notes": ["Every transition is moved up by 2.01 eV, which makes the least direct gap 3.29 eV, as in HSE06. The band gap in HSE06 is 3.16 eV, and without phonons nothing is absorbed between the two.", "The transition across r²SCAN's least direct gap, at a point near k = (0.02, 0.43, 0.5), is weak: its Kane energy 2|p|²/m is 0.07 eV, as a mean over polarisations. No transition at that point up to 3.0 eV higher has a mean Kane energy of 1 eV.", "Some polarisation reaches 1 per μm at 3.29 eV, and at 3.47 eV all of them do, a spread of 0.18 eV. The first polarisation lies at 17° from a and the last at 10° from c, 86° apart.", "Up to 10 eV, the mean ε₂, smoothed by 0.1 eV, has 5 peaks, of which the lowest in energy and the most prominent are 0.39 at 3.4 eV, 0.52 at 5.2 eV, 4.0 at 8.0 eV and 3.6 at 9.3 eV.", "Sunlight (AM1.5G) offers 1.2 mA/cm² above the band gap of 3.16 eV, of which a film 500 nm thick on a mirror, with no reflection at its front, absorbs 0.7 by direct transitions. With only the radiative loss of a perfect absorber with that gap, a film's efficiency would be 1.9%. That is as uncertain as the absorption near the edge.", "The shift exceeds the gap that it corrects, so the strength of the absorption near the edge is uncertain. Where that absorption is strong, the index is uncertain too, even at long wavelengths. In a magnet one shift for all transitions is crude, and those within an ion's own shell, which colour many such crystals, are missing. If p, d or f levels of Tl form a band edge, spin–orbit coupling mixes them, which can brighten a weak or forbidden transition, though not one that parity forbids, and can shrink the spread between polarisations.", "The remaining notes are on the crystal's structure and ground state.", "The crystal's relaxation began in space group P-3m1 with 15 atoms in the primitive cell, and didn't keep that symmetry.", "The magnetic order is undecided, since an order that lay near or below parallel spins in rougher runs has no final run on this structure.", "Without a U, the gap in r²SCAN of a compound with moments on an open d shell can be several times too narrow."]}, "run_times": {"this_property": ["HSE06 single point with band energies (15 atoms, 36 k-points, bands at 5 k-points, spin-polarised): 68 s on 16 vCPUs (Intel Xeon).", "r²SCAN single point with independent-particle optics (15 atoms, 240 k-points, 120-point k-mesh for the optics, 119 bands, k·p interpolation between the k-points, spin-polarised): 80 s on 16 vCPUs (Intel Xeon).", "r²SCAN single point with independent-particle optics (15 atoms, 240 k-points, 1 k-point for the optics, 20 empty bands, spin-polarised): 49 s on 16 vCPUs (Intel Xeon).", "Together these used 53 vCPU-minutes."]}}